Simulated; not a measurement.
{"formula": "Pd8In2Se", "space_group": "P4/mmm", "property": "orbital make-up of the electronic states", "method": {"name": "r²SCAN, with Löwdin's projections of the states", "program": "our DFT code", "known_error": "In our tests on 61 crystals, our DFT code and VASP agreed within 0.05 eV on a centre and 1 point on a share nine times in ten, but another choice of orbitals often changes a share by 10 to 60% of itself, and typically moves a centre by 0.1 eV, or by 0.3 for an early metal's d and 0.7 for a metal's p."}, "notes": ["Our DFT code projects the states on free atoms' orbitals, made orthogonal by Löwdin's method, and our own script averages over energy, so counts and shares are approximate.", "A shell's centre is the mean energy of the middle 80% of its filled states, over all its element's atoms, and its marks are the means around their 10% and 90% points. Its count includes its share of the bonds, so a formally empty shell has one too.", "Energies are from the Fermi level, and states are counted down to −12 eV, or −17 for In 5s, In 5p and Se 4p. A shell may have gaps between its marks, so its centre is a mean and needn't be a level. Weight in a distant band can pull a mark far out, and the centre too.", "Densities of states are of both spins, and are converged to about 5%, except beside narrow peaks and in dips. Those at the Fermi level are averaged over about 0.1 eV, so beside a steep edge they take in its tail.", "The rest of the states lies in shells that aren't named, such as most elements' outer s, or in no orbital, as between the atoms. Most metals' empty p shells aren't projected on, so their neighbours' counts and shares take in part of that weight.", "These states are calculated without spin–orbit coupling, which would split In 5p and Se 4p."], "structure": {"cell": {"a": 4.031, "c": 11.032}, "sites": [["Pd", "2e", 0, 0.5, 0.5], ["Pd", "2g", 0, 0, 0.3204], ["Pd", "4i", 0, 0.5, 0.1414], ["In", "2h", 0.5, 0.5, 0.3232], ["Se", "1a", 0, 0, 0]], "relaxed_in": "r²SCAN", "starting_structure": "a calculated one from the Materials Project"}, "values": {"filled_shells": {"Pd 4d": {"electrons_per_atom": 9.3, "centre_eV": -2.76, "lower_mark_eV": -4.7, "upper_mark_eV": -1.1}, "In 5s": {"electrons_per_atom": 1.1, "centre_eV": -6.03, "lower_mark_eV": -7.9, "upper_mark_eV": -0.8}, "In 5p": {"electrons_per_atom": 1.9, "centre_eV": -3.74, "lower_mark_eV": -5.8, "upper_mark_eV": -1.3}, "Se 4p": {"electrons_per_atom": 4.3, "centre_eV": -5.58, "lower_mark_eV": -7.0, "upper_mark_eV": -1.1}}, "states_at_the_fermi_level_per_eV_per_atom": 0.29, "mean_states_per_eV_per_atom_in_ranges_from_the_fermi_level": {"−1.5 to 0 eV": 0.91, "−0.3 to 0 eV": 0.31, "0 to 0.3 eV": 0.28, "0 to 1.5 eV": 0.34}, "shares_at_the_fermi_level_percent": {"Pd 4d": 54, "Se 4p": 14, "In 5s": 7, "In 5p": 5, "the rest": 19}, "states_at_the_fermi_level_per_eV_per_atom_of_its_element": {"Pd 4d": 0.22, "In 5s": 0.11, "In 5p": 0.086, "Se 4p": 0.46}}, "ground_state": {"method": "r²SCAN", "program": "our DFT code", "energy_above_hull_meV_per_atom": 0, "magnetic_order": "none"}, "notes_on_the_results": {"notes": ["Within 1.5 eV of the Fermi level the density of states, per eV and atom and averaged over about 0.1 eV, is highest (1.65) at the lower end of that range. Within 1.5 eV of the Fermi level it is lowest (0.26) at +0.10 eV."]}, "run_times": {"this_property": ["Our DFT code, r²SCAN single point with density of states (11 atoms, 324 k-points, 1,536-point k-mesh for the density of states): 13 s on 16 vCPUs (AMD EPYC)."]}}